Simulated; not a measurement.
{"formula": "Ba2BiVO6", "space_group": "Cmc2_1", "property": "elastic stiffness", "method": {"name": "r²SCAN, from the stresses under strains of about 1% with the atoms relaxed, at 0 K", "program": "dft", "known_error": "In our tests of r²SCAN on semiconductors and insulators without moments, the bulk modulus was typically 6% from the measured one (167 crystals), and the shear modulus 4%, mostly too high (57)."}, "notes": ["The constants are the independent ones, in Voigt's notation, with x along a and y in the plane of a and b.", "The first three moduli are a polycrystal's, as Hill's means of Reuss's and Voigt's bounds, and they give the sound speeds and the Debye temperature. The hydrostatic bulk modulus is a single crystal's, in the limit of zero pressure. The minimum conductivity is Cahill's estimate of what vibrations alone would carry in the same solid fully disordered, at high temperature, and isn't the crystal's.", "An elastically stable crystal can still have unstable vibrations.", "The values leave out spin–orbit coupling.", "The remaining notes are on the crystal's structure and ground state.", "With spin–orbit coupling a gap in r²SCAN is usually too narrow, so it needn't be nearer the real one than the gap without."], "caution": "Some of these results are doubtful; see the notes after them.", "values": {"bulk_modulus_GPa": 43.3, "shear_modulus_GPa": 16.8, "young_modulus_GPa": 44.7, "poisson_ratio": 0.33, "elastically_stable": true, "elastic_constants_GPa": {"C11": 97.8, "C12": 19.8, "C13": 43.3, "C22": 44.4, "C23": 28.7, "C33": 111, "C44": 19.7, "C55": 18.0, "C66": 6.3}, "density_g_per_cm3": 5.56, "hydrostatic_bulk_modulus_GPa": 38.0, "bulk_modulus_bounds_GPa": [38.0, 48.5], "shear_modulus_bounds_GPa": [14.1, 19.5], "universal_anisotropy_index": 2.2, "bulk_over_shear_modulus": 2.57, "young_moduli_along_x_y_z_GPa": [78.9, 36.1, 81.8], "linear_compressibilities_along_x_y_z_per_TPa": [5.54, 18.8, 2.0], "longitudinal_sound_speed_km_per_s": 3.44, "transverse_sound_speed_km_per_s": 1.74, "mean_sound_speed_km_per_s": 1.95, "debye_temperature_K": 218, "minimum_lattice_thermal_conductivity_W_per_m_K": 0.54}, "structure": {"cell": {"a": 10.048, "b": 12.805, "c": 5.86}, "sites": [["Ba", "8b", 0.1977, 0.1117, 0], ["Bi", "4a", 0, 0.4232, 0.0227], ["V", "4a", 0, 0.1873, 0.4526], ["O", "4a", 0, 0.062, 0.3463], ["O", "4a", 0, 0.1909, 0.7442], ["O", "8b", 0.1338, 0.4943, 0.7621], ["O", "8b", 0.139, 0.2454, 0.3405]], "relaxed_in": "r²SCAN", "starting_structure": "a calculated one from the Open Quantum Materials Database"}, "ground_state": {"method": "r²SCAN", "program": "dft", "energy_above_hull_meV_per_atom": 44, "magnetic_order": "none"}, "notes_on_the_results": {"notes": ["The crystal is so anisotropic that its polycrystal's shear modulus, and what follows from that, is only a rough guide.", "The remaining notes are on the crystal's structure and ground state.", "Without spin–orbit coupling, a wide gap in r²SCAN of an oxide of Bi is typically within about 10% of the measured edge of absorption."]}, "run_times": {"this_property": ["r²SCAN relaxation in a fixed cell for the elastic constants, 7 runs (20 atoms, 54 k-points): from 12 s (1 step) to 34 s (6 steps) on 16 vCPUs (AMD EPYC), summing to 3.4 min."]}}